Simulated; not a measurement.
{"material": "amorphous SiO₂/largely crystalline HfO₂ with an oxide layer of 75% Y and 25% P", "family": "dipole layers between amorphous silica and largely crystalline hafnia", "design": {"dopant": "P", "codopant": "Y", "share": 75}, "added_cations_1e14_per_cm2": {"P": 1.81, "Y": 5.44}, "method": "Learned potentials made this structure. NEP89 quenched the two films, and PET-MAD relaxed them, and then, with every mass set to 25 u, melted the middle of the stack at 5000 K, held it at 3200 K for 4.5 ps, cooled it to 1400 K in 9 ps and then to 100 K, and relaxed it. r²SCAN at 500 eV (PAW, Γ point, dipole correction) then relaxed it for up to 12 steps, towards 0.12 eV/Å. Atoms tagged 0 stayed where the potentials put them, and those tagged 2 moved as one body. The undoped stacks' and crystalline oxides' values were calculated beforehand in the DFT code, with the same PAW files. A threshold shift is the vacuum step of a blank, which is the same stack with a layer of HfO₂, less this stack's. In trials with P alone, no chain of bonds joined the silica to the hafnia in 3 of 16 cells. The shift of such a cell is that of two separate faces with the oxide between them, and not of a bonded gate stack.", "check_against_measurements": "This method missed its check: for six elements, differences between mean shifts were 0.32 V off, where 0.25 was allowed and predicting no change gives 0.44. That supports a large change's direction, and not its size. The other quantities are unchecked. No measured shift was compared for P. Measured with Y alone, in other stacks: −0.14 V for 0.1 nm of its oxide, and −0.22 V for 0.7 nm (Zheng et al., IEEE Transactions on Electron Devices, 2022).", "limits": "There is no silicon channel, gate metal or fixed charge, and the layer was put at the interface by hand. The potentials have no explicit long-range electrostatics. PET-MAD's energies favour large dipoles more than r²SCAN's do, so it probably exaggerates differences between layers. The slab's free faces can set its gap. The melt's height is fixed by an assumed volume for each oxide, which the added thickness mostly repeats.", "note": "This is one small glass. Its step scatters from glass to glass by 0.6 to 1.2 V, depending on the layer, so only the mean of many is a prediction. A state's shares are as the DFT code divides it among the atoms, and another division would give other shares.", "zero_of_the_shifts": "The blank only adds HfO₂ to HfO₂, which should shift nothing, yet its vacuum step lies 0.26 ± 0.05 V from that of the stack with no layer, for an unknown cause. So the zero of these shifts is unsure by about that much, and those from the blank were mostly more negative than the measured ones.", "threshold_shift_of_all_cells_V": {"mean": -0.339, "standard_error": 0.076, "cells": 128, "mean_from_the_stack_with_no_layer": -0.074}, "r2SCAN": {"vacuum_step_hafnia_less_silica_eV": -0.775, "slab_gap_eV": 3.981, "highest_filled_state_shares": {"O": 0.95, "Si": 0.0, "Hf": 0.05, "Y": 0.01, "P": 0.0}, "lowest_empty_state_shares": {"O": 0.39, "Si": 0.0, "Hf": 0.61, "Y": 0.0, "P": 0.0}, "threshold_shift_V": -0.175, "largest_force_left_eV_per_angstrom": 0.105, "dopants": {"P": {"effective_coordination_number": 3.99, "oxygen_bond_angstrom": 1.541, "share_of_its_oxygens_on_Si": 0.0, "share_of_its_oxygens_on_Hf": 0.38}, "Y": {"effective_coordination_number": 4.91, "oxygen_bond_angstrom": 2.239, "share_of_its_oxygens_on_Si": 0.28, "share_of_its_oxygens_on_Hf": 0.56}}, "Si_O_Si_bridges": 45, "oxygens_on_one_Si": 6, "O_O_bonds": 0}, "structure_from_the_learned_potentials": {"cell_angstrom": [10.5, 10.5, 29.0], "elements": "O O O O Si O O Si O O O Si O O Si O O Si O O O O O O O O O O Si O Si O Si O O Si O Si O O O O Si O Si O O Si O O Si Si Si O O Si O O O O O Si Si O Si Si O Si Si Si O O O O O O O O O O Hf Hf Hf Hf Hf O Hf O O Hf Hf O O O O O O O O Hf O O O Hf Hf O Hf O O Hf Hf O Hf O O Hf O O O O O O Hf O O Hf Hf Hf O O Hf Hf Hf O Hf O O O O O O O O O Y O Y O O Y O O P Y O Y Y O O O O O O O O P", "tags": "0100001010110000100011001011011001110111011010101010100011111110001101102121212122212111221212222211221212211112222121111221121121112222111112211111111111111111111111", "positions_angstrom": [[1.927, 1.31, 7.671], [9.308, 9.492, 15.897], [3.949, 4.829, 5.899], [0.362, 1.265, 5.55], [1.901, 1.433, 6.038], [4.692, 8.739, 5.415], [6.185, 6.549, 12.134], [2.369, 4.428, 6.029], [1.192, 1.176, 12.641], [0.579, 6.617, 7.473], [0.705, 6.658, 12.213], [6.161, 4.889, 11.955], [9.398, 4.539, 7.25], [5.057, 4.369, 8.1], [8.849, 8.543, 6.095], [2.846, 0.21, 5.523], [7.588, 8.969, 11.996], [0.757, 1.27, 8.787], [10.086, 7.746, 5.374], [2.122, 8.178, 5.894], [9.327, 0.649, 11.501], [8.714, 6.593, 12.167], [7.41, 8.107, 5.462], [7.438, 3.297, 8.476], [5.265, 2.574, 9.902], [5.612, 6.641, 6.709], [4.7, 8.163, 9.796], [3.539, 6.284, 11.11], [5.364, 5.053, 6.669], [9.915, 2.148, 18.355], [3.298, 5.207, 12.242], [6.166, 9.104, 7.533], [8.04, 3.655, 6.999], [2.157, 4.096, 11.623], [0.327, 5.108, 9.613], [8.728, 8.33, 9.253], [9.86, 1.13, 7.982], [0.407, 0.3, 11.52], [10.132, 4.253, 11.958], [0.713, 2.612, 9.848], [2.357, 2.89, 5.476], [8.226, 9.832, 9.609], [7.465, 7.383, 11.557], [6.804, 4.389, 6.188], [0.709, 3.984, 10.736], [1.598, 4.3, 7.485], [2.148, 8.263, 10.575], [5.981, 8.136, 6.226], [6.775, 0.896, 11.296], [1.528, 5.65, 5.275], [5.329, 1.118, 10.572], [9.491, 1.085, 6.395], [6.069, 3.756, 9.212], [8.904, 10.156, 5.944], [3.611, 9.394, 7.721], [0.962, 7.053, 5.956], [7.163, 4.138, 12.918], [10.113, 8.012, 10.052], [7.611, 7.349, 9.925], [0.948, 0.174, 9.979], [6.509, 4.762, 10.379], [7.968, 10.339, 11.135], [3.671, 7.903, 11.044], [8.875, 8.168, 7.669], [4.966, 9.235, 8.612], [0.256, 5.11, 7.988], [4.032, 8.558, 12.452], [9.927, 5.727, 12.752], [3.306, 9.262, 6.122], [0.716, 7.978, 11.235], [5.25, 0.126, 9.329], [8.444, 2.309, 6.175], [2.454, 6.52, 23.663], [2.519, 0.14, 20.147], [2.45, 1.27, 23.666], [2.07, 9.401, 15.391], [5.952, 8.96, 23.722], [9.902, 3.74, 16.238], [4.199, 1.31, 21.712], [4.936, 1.794, 16.825], [9.453, 5.149, 22.192], [4.202, 2.563, 23.296], [0.704, 7.812, 23.294], [0.781, 0.964, 19.524], [7.701, 7.813, 23.293], [2.514, 7.699, 19.113], [0.646, 6.582, 19.565], [8.355, 2.003, 16.429], [7.702, 1.313, 21.711], [0.703, 2.562, 23.294], [2.55, 4.14, 18.361], [2.453, 8.96, 23.725], [7.841, 5.293, 17.989], [0.704, 4.034, 21.906], [0.698, 1.311, 21.71], [2.453, 3.711, 23.723], [9.451, 6.517, 23.664], [7.7, 6.562, 21.709], [3.837, 9.991, 17.883], [2.289, 8.743, 17.298], [5.951, 6.519, 23.664], [9.453, 3.708, 23.717], [4.185, 5.526, 18.044], [2.455, 10.399, 22.197], [9.444, 9.089, 18.007], [5.952, 1.27, 23.666], [5.952, 5.149, 22.193], [9.421, 0.12, 20.0], [0.836, 10.037, 18.123], [7.796, 6.62, 19.509], [4.011, 1.158, 19.183], [7.702, 9.285, 21.906], [5.952, 10.399, 22.196], [9.453, 8.957, 23.717], [5.953, 3.711, 23.72], [7.654, 1.134, 19.524], [4.2, 6.56, 21.707], [6.123, 9.487, 15.539], [5.829, 7.812, 19.44], [4.394, 3.132, 19.011], [6.005, 5.35, 20.002], [4.202, 4.033, 21.906], [4.202, 7.811, 23.294], [9.443, 5.474, 20.15], [3.802, 7.503, 16.196], [7.703, 2.563, 23.294], [7.717, 0.21, 15.577], [6.018, 4.255, 18.17], [4.202, 9.283, 21.907], [2.47, 5.322, 20.108], [3.996, 5.407, 15.717], [4.202, 6.699, 19.662], [9.454, 10.398, 22.194], [0.706, 9.285, 21.907], [2.453, 5.148, 22.194], [7.702, 4.035, 21.905], [5.845, 0.29, 19.827], [2.116, 2.198, 18.707], [2.558, 4.344, 16.417], [7.906, 7.795, 17.728], [6.384, 1.818, 14.783], [9.453, 1.266, 23.666], [0.701, 6.56, 21.709], [0.719, 5.14, 18.199], [8.331, 3.119, 14.297], [4.249, 3.193, 14.713], [5.923, 9.104, 17.736], [7.145, 2.805, 18.892], [5.787, 4.72, 16.209], [4.132, 9.074, 14.52], [9.687, 5.423, 14.309], [9.547, 7.916, 19.672], [4.919, 1.935, 15.319], [9.637, 5.822, 16.684], [4.065, 0.833, 14.571], [0.312, 10.414, 14.576], [3.179, 2.228, 12.924], [7.727, 10.437, 17.828], [4.135, 1.009, 11.61], [4.642, 4.246, 12.19], [8.825, 0.955, 14.09], [0.439, 9.287, 12.226], [3.182, 5.634, 13.78], [0.354, 1.49, 16.09], [0.372, 7.604, 17.413], [9.826, 2.335, 16.831]]}, "structure_after_r2SCAN": {"cell_angstrom": [10.5, 10.5, 29.0], "elements": "O O O O Si O O Si O O O Si O O Si O O Si O O O O O O O O O O Si O Si O Si O O Si O Si O O O O Si O Si O O Si O O Si Si Si O O Si O O O O O Si Si O Si Si O Si Si Si O O O O O O O O O O Hf Hf Hf Hf Hf O Hf O O Hf Hf O O O O O O O O Hf O O O Hf Hf O Hf O O Hf Hf O Hf O O Hf O O O O O O Hf O O Hf Hf Hf O O Hf Hf Hf O Hf O O O O O O O O O Y O Y O O Y O O P Y O Y Y O O O O O O O O P", "tags": "0100001010110000100011001011011001110111011010101010100011111110001101102121212122212111221212222211221212211112222121111221121121112222111112211111111111111111111111", "positions_angstrom": [[1.927, 1.31, 7.671], [9.099, 8.814, 15.604], [3.949, 4.829, 5.899], [0.362, 1.265, 5.55], [1.901, 1.433, 6.038], [4.692, 8.739, 5.415], [6.156, 6.421, 12.18], [2.369, 4.428, 6.029], [0.96, 0.964, 12.635], [0.579, 6.617, 7.473], [0.691, 6.52, 12.018], [6.157, 4.768, 11.958], [9.398, 4.539, 7.25], [5.057, 4.369, 8.1], [8.849, 8.543, 6.095], [2.846, 0.21, 5.523], [7.498, 8.83, 11.971], [0.757, 1.27, 8.787], [10.086, 7.746, 5.374], [2.122, 8.178, 5.894], [9.246, 0.537, 11.334], [8.678, 6.458, 12.084], [7.41, 8.107, 5.462], [7.438, 3.297, 8.476], [5.286, 2.514, 9.869], [5.612, 6.641, 6.709], [4.672, 8.016, 9.626], [3.513, 6.085, 10.88], [5.364, 5.053, 6.669], [9.629, 1.676, 17.97], [3.307, 5.086, 12.096], [6.166, 9.104, 7.533], [8.04, 3.655, 6.999], [2.133, 3.979, 11.569], [0.326, 5.088, 9.6], [8.575, 8.274, 9.228], [9.86, 1.13, 7.982], [0.302, 0.144, 11.421], [10.099, 4.151, 11.892], [0.698, 2.58, 9.816], [2.357, 2.89, 5.476], [8.008, 9.743, 9.604], [7.405, 7.245, 11.524], [6.804, 4.389, 6.188], [0.684, 3.939, 10.698], [1.598, 4.3, 7.485], [2.041, 8.025, 10.251], [5.981, 8.136, 6.226], [6.693, 0.84, 11.418], [1.528, 5.65, 5.275], [5.274, 1.1, 10.619], [9.491, 1.085, 6.395], [6.062, 3.726, 9.204], [8.904, 10.156, 5.944], [3.611, 9.394, 7.721], [0.962, 7.053, 5.956], [7.157, 3.949, 12.871], [9.972, 7.94, 9.968], [7.501, 7.238, 9.884], [0.952, 0.124, 9.927], [6.505, 4.714, 10.378], [7.846, 10.23, 11.156], [3.557, 7.707, 10.768], [8.875, 8.168, 7.669], [4.966, 9.235, 8.612], [0.256, 5.11, 7.988], [3.823, 8.416, 12.156], [9.929, 5.63, 12.657], [3.306, 9.262, 6.122], [0.659, 7.816, 11.033], [5.254, 0.047, 9.426], [8.444, 2.309, 6.175], [2.125, 5.752, 23.231], [2.149, -0.534, 19.72], [2.121, 0.503, 23.234], [1.762, 8.638, 15.111], [5.622, 8.192, 23.29], [9.285, 3.138, 15.721], [3.87, 0.543, 21.28], [4.739, 1.328, 16.58], [9.123, 4.381, 21.76], [3.873, 1.796, 22.864], [0.374, 7.045, 22.861], [0.449, 0.359, 19.086], [7.372, 7.045, 22.861], [2.246, 7.01, 18.797], [0.332, 5.822, 19.143], [8.039, 1.209, 16.133], [7.372, 0.545, 21.279], [0.373, 1.795, 22.862], [2.212, 3.422, 17.862], [2.123, 8.193, 23.293], [7.492, 4.486, 17.668], [0.374, 3.266, 21.473], [0.369, 0.544, 21.278], [2.123, 2.944, 23.291], [9.121, 5.749, 23.232], [7.37, 5.795, 21.277], [3.558, 9.393, 17.499], [1.994, 8.128, 17.056], [5.621, 5.752, 23.232], [9.123, 2.941, 23.285], [3.872, 4.776, 17.636], [2.125, 9.631, 21.765], [9.139, 8.371, 17.735], [5.622, 0.503, 23.234], [5.622, 4.382, 21.761], [9.11, -0.598, 19.519], [0.494, 9.431, 17.693], [7.478, 5.837, 19.102], [3.699, 0.496, 18.877], [7.372, 8.518, 21.474], [5.623, 9.632, 21.764], [9.123, 8.189, 23.285], [5.623, 2.943, 23.288], [7.272, 0.325, 19.131], [3.87, 5.793, 21.275], [5.836, 8.751, 15.134], [5.546, 7.024, 19.019], [4.014, 2.467, 18.729], [5.663, 4.574, 19.605], [3.872, 3.266, 21.474], [3.872, 7.044, 22.862], [9.156, 4.701, 19.713], [3.723, 6.99, 16.126], [7.373, 1.796, 22.862], [7.46, -0.604, 15.255], [5.698, 3.46, 17.8], [3.873, 8.516, 21.475], [2.129, 4.568, 19.654], [3.842, 4.922, 15.499], [3.897, 5.94, 19.264], [9.124, 9.631, 21.762], [0.376, 8.518, 21.475], [2.123, 4.381, 21.761], [7.372, 3.268, 21.473], [5.492, -0.492, 19.484], [1.826, 1.475, 18.191], [2.335, 3.756, 15.912], [7.723, 6.97, 17.275], [6.06, 1.022, 14.482], [9.123, 0.499, 23.234], [0.372, 5.792, 21.277], [0.409, 4.414, 17.72], [7.822, 2.316, 14.006], [4.176, 2.643, 14.436], [5.509, 8.258, 17.28], [6.782, 2.006, 18.559], [5.601, 4.156, 15.869], [3.804, 8.462, 14.257], [9.86, 5.5, 14.222], [9.194, 7.175, 19.359], [4.643, 1.313, 15.066], [9.271, 5.282, 16.297], [3.637, 0.292, 14.463], [0.106, 9.849, 14.392], [2.841, 2.009, 12.867], [7.337, 9.605, 17.452], [4.007, 1.006, 11.553], [4.642, 4.146, 12.152], [8.527, 0.224, 13.776], [0.407, 9.108, 12.047], [3.182, 5.632, 13.603], [0.075, 1.044, 15.736], [0.117, 6.934, 17.201], [9.452, 1.779, 16.453]]}, "run_times": ["melt and quench of 2 cells with the learned potential PET-MAD, 64 runs (166 atoms): 2,109 to 5,119 s each on 4 vCPUs (AMD EPYC, Intel Xeon).", "r²SCAN relaxation, 128 runs (166 atoms): 110 to 1,414 s each on 16 vCPUs (AMD EPYC, Intel Xeon).", "HSE06 single point, 4 runs (166 atoms): 738 to 1,141 s each on 16 vCPUs (Intel Xeon)."]}